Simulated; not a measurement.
{"formula": "CaCu2SiS4", "space_group": "I-42m", "property": "electric field gradients and quadrupole couplings", "method": {"name": "r²SCAN", "program": "dft", "known_error": "In our tests on 74 crystals, 83 quadrupole couplings of various elements lay typically 10% from the measured ones, and within 25% four times in five, though small ones can be far off."}, "notes": ["The gradients are for atoms at rest. Vzz is the tensor's principal value of largest size. A coupling is the size of eQVzz/h, for the isotope's tabulated quadrupole moment Q (Stone, IAEA, INDC(NDS)-0833, 2021).", "The remaining notes are on the crystal's structure and ground state.", "r²SCAN puts Cu's and Ag's filled d levels too high, so such a compound's gap is typically 0.6 to 1.1 eV too narrow, and can close."], "values": {"sites": {"Ca": {"Vzz_1e21_V_per_m2": 3.64, "asymmetry": 0.0, "isotope": "43Ca", "quadrupole_coupling_size_MHz": 3.6, "highest_NQR_line_MHz": 0.77}, "Cu": {"Vzz_1e21_V_per_m2": 2.85, "asymmetry": 0.0, "Vzz_axis": "along c", "isotope": "63Cu", "quadrupole_coupling_size_MHz": 15.2, "highest_NQR_line_MHz": 7.58}, "Si": {"Vzz_1e21_V_per_m2": 0.085, "asymmetry": 0.0}, "S": {"Vzz_1e21_V_per_m2": 9.19, "asymmetry": 0.79, "isotope": "33S", "quadrupole_coupling_size_MHz": 15.4, "highest_NQR_line_MHz": 8.47}}}, "structure": {"cell": {"a": 5.876, "c": 9.074}, "sites": [["Ca", "2a", 0, 0, 0], ["Cu", "4d", 0, 0.5, 0.25], ["Si", "2b", 0, 0, 0.5], ["S", "8i", 0.2064, 0.2064, 0.3614]], "relaxed_in": "r²SCAN", "starting_structure": "a calculated one from the Alexandria database"}, "ground_state": {"method": "r²SCAN", "program": "dft", "energy_above_hull_meV_per_atom": 42, "magnetic_order": "none"}, "notes_on_the_results": {"notes": ["By Löwdin's projections, Cu's d orbitals hold 9.82 electrons, and dxy + dx²−y² − (dxz + dyz)/2 − dz² is −0.03, with z along the axis of Vzz. These counts move charge from anions to cations, so they compare only between sites with like neighbours, and to about 0.03 electron. A positive imbalance makes Vzz more positive, but uneven p orbitals, which aren't counted, often outweigh it."]}, "run_times": {"this_property": ["r²SCAN single point with electric field gradients (8 atoms, 245 k-points): 9 s on 4 vCPUs (AMD EPYC).", "r²SCAN single point (8 atoms, 245 k-points): 12 s on 4 vCPUs (AMD EPYC).", "Together these used 84 vCPU-seconds."]}}